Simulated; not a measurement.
{"formula": "La4Bi2S9", "space_group": "Pnma", "property": "dielectric response", "method": {"name": "r²SCAN perturbation theory for the field, and r²SCAN+rVV10 finite displacements for the vibrations, at 0 K", "program": "dft", "known_error": "In our tests of r²SCAN on salts of Pb or Bi, without spin–orbit coupling, the static permittivity was typically 17% from the measured one and up to 68% (12 crystals), and no electronic permittivity under 10 was compared with a measurement."}, "notes": ["The indices and the reflectance, at normal incidence, hold well below the gap and above the vibrations, and the polarisability is by Clausius and Mossotti's relation. A single permittivity is a mean over directions, and the single index and the reflectance follow from the mean electronic permittivity. The principal indices are listed lowest first, and the birefringence is their spread.", "Tensors have x along a and y in the plane of a and b, and a Born tensor is that of the atom at its site's listed position, with a row for each direction of the field. An element's sites are numbered in the structure's order.", "The listed frequencies are harmonic, at Γ and transverse, with each degenerate set given once. Stability away from Γ wasn't calculated."], "caution": "Some of these results are doubtful; see the notes after them.", "values": {"static_permittivity": 26.2, "electronic_permittivity": 8.54, "ionic_permittivity": 17.6, "refractive_index": 2.92, "principal_refractive_indices": [2.893, 2.928, 2.947], "birefringence": 0.054, "reflectance_below_the_gap": 0.24, "electronic_polarisability_Å3_per_formula_unit": 63.1, "static_permittivity_tensor": [[29.7, 0, 0], [0, 25.8, 0], [0, 0, 23.0]], "electronic_permittivity_tensor": [[8.69, 0, 0], [0, 8.57, 0], [0, 0, 8.37]], "born_charges_e": [{"site": "La1", "mean": 4.19, "tensor": [[3.7, 0, 0.02], [0, 4.38, 0], [-0.44, 0, 4.49]]}, {"site": "La2", "mean": 4.3, "tensor": [[4.64, 0, 0.31], [0, 4.21, 0], [0.14, 0, 4.06]]}, {"site": "La3", "mean": 4.44, "tensor": [[4.49, 0, 0.32], [0, 4.76, 0], [-0.25, 0, 4.07]]}, {"site": "La4", "mean": 4.41, "tensor": [[4.56, 0, -0.01], [0, 4.5, 0], [-0.05, 0, 4.18]]}, {"site": "Bi1", "mean": 4.61, "tensor": [[4.77, 0, 0.61], [0, 5.32, 0], [0.74, 0, 3.74]]}, {"site": "Bi2", "mean": 5.07, "tensor": [[5.08, 0, -0.07], [0, 4.74, 0], [0.35, 0, 5.39]]}, {"site": "S1", "mean": -3.15, "tensor": [[-3.08, 0, 0.96], [0, -3.86, 0], [0.84, 0, -2.5]]}, {"site": "S2", "mean": -3.0, "tensor": [[-3.39, 0, -0.81], [0, -2.55, 0], [-0.59, 0, -3.06]]}, {"site": "S3", "mean": -2.78, "tensor": [[-3.1, 0, -0.07], [0, -2.44, 0], [0.13, 0, -2.8]]}, {"site": "S4", "mean": -3.0, "tensor": [[-3.83, 0, 0.31], [0, -2.81, 0], [0.45, 0, -2.34]]}, {"site": "S5", "mean": -3.01, "tensor": [[-3.43, 0, -0.21], [0, -3.01, 0], [-0.56, 0, -2.58]]}, {"site": "S6", "mean": -2.7, "tensor": [[-3.22, 0, 0.2], [0, -2.48, 0], [0.06, 0, -2.41]]}, {"site": "S7", "mean": -2.82, "tensor": [[-1.73, 0, 0.15], [0, -3.29, 0], [0.15, 0, -3.45]]}, {"site": "S8", "mean": -3.38, "tensor": [[-2.52, 0, -0.13], [0, -3.64, 0], [0.36, 0, -3.97]]}, {"site": "S9", "mean": -3.19, "tensor": [[-2.93, 0, 0.18], [0, -3.83, 0], [0.04, 0, -2.83]]}], "infrared_active_frequencies_cm-1": [26, 44, 45, 46, 47, 51, 53, 58, 64, 67, 69, 74, 79, 82, 82, 90, 92, 96, 107, 115, 116, 121, 127, 128, 137, 137, 140, 143, 149, 151, 152, 153, 159, 163, 169, 174, 174, 176, 177, 177, 178, 180, 185, 192, 197, 201, 204, 209, 211, 216, 217, 225, 226, 227, 229, 232, 239, 241, 245, 257, 264, 265, 276, 278, 278, 285, 290, 291, 305, 307, 320, 321], "permittivity_that_each_adds": [0.04, 0.05, 0.1, 0.03, 0.0, 0.09, 0.03, 0.01, 0.67, 0.18, 0.24, 0.11, 0.21, 0.25, 0.06, 0.04, 0.54, 0.13, 0.03, 0.28, 0.06, 0.26, 0.02, 0.01, 1.02, 0.03, 0.04, 0.12, 0.37, 0.02, 0.12, 0.18, 1.7, 0.07, 1.57, 0.62, 1.6, 1.37, 1.85, 0.08, 0.64, 0.88, 0.41, 0.19, 0.25, 0.04, 0.2, 0.25, 0.13, 0.03, 0.04, 0.1, 0.01, 0.02, 0.0, 0.04, 0.01, 0.03, 0.0, 0.0, 0.0, 0.01, 0.0, 0.01, 0.0, 0.01, 0.02, 0.0, 0.01, 0.0, 0.04, 0.02], "other_optical_frequencies_cm-1": [23, 26, 29, 43, 46, 47, 49, 49, 50, 51, 53, 54, 55, 59, 60, 63, 64, 68, 68, 69, 69, 70, 71, 72, 78, 80, 80, 82, 82, 83, 89, 97, 104, 110, 111, 112, 120, 121, 124, 138, 140, 141, 145, 145, 151, 151, 155, 155, 157, 158, 162, 165, 167, 172, 173, 173, 176, 177, 180, 187, 188, 189, 191, 191, 193, 194, 194, 195, 196, 198, 199, 200, 201, 205, 208, 214, 215, 217, 217, 218, 222, 227, 228, 229, 232, 235, 235, 237, 240, 240, 241, 250, 255, 262, 272, 272, 283, 284, 291, 300, 300, 303, 304, 318, 324], "highest_polar_longitudinal_frequency_cm-1": 327}, "structure": {"cell": {"a": 28.467, "b": 4.025, "c": 12.907}, "sites": [["La", "4c", 0.0509, 0.25, 0.2444], ["La", "4c", 0.1866, 0.25, 0.1124], ["La", "4c", 0.3075, 0.25, 0.9319], ["La", "4c", 0.3206, 0.25, 0.2674], ["Bi", "4c", 0.0606, 0.25, 0.5742], ["Bi", "4c", 0.4344, 0.25, 0.4445], ["S", "4c", 0.1341, 0.25, 0.9013], ["S", "4c", 0.1453, 0.25, 0.322], ["S", "4c", 0.1574, 0.25, 0.598], ["S", "4c", 0.2558, 0.25, 0.7358], ["S", "4c", 0.2687, 0.25, 0.469], ["S", "4c", 0.3881, 0.25, 0.6286], ["S", "4c", 0.4396, 0.25, 0.2115], ["S", "4c", 0.4602, 0.25, 0.9049], ["S", "4c", 0.4987, 0.25, 0.6119]], "relaxed_in": "r²SCAN+rVV10", "starting_structure": "a calculated one from the Materials Project"}, "ground_state": {"method": "r²SCAN+rVV10", "program": "dft", "energy_above_hull_meV_per_atom": 13, "magnetic_order": "none"}, "notes_on_the_results": {"notes": ["The least direct gap is only 1.26 eV in r²SCAN+rVV10, whose gaps are usually too narrow, and spin–orbit coupling is left out, so the electronic permittivity and the figures that follow from it may be far off.", "Of the 17.6 that the ions add to the mean permittivity, 1.85 comes from the vibration at 177 cm⁻¹ (kinetic energy 84% S and 16% La), 1.70 from that at 159 cm⁻¹ (89% S) and 1.60 from that at 174 cm⁻¹ (81% S and 17% La). The lowest vibration that adds 0.1 or more is at 45 cm⁻¹ (81% Bi and 10% La), and adds 0.10. The polar vibrations' mean frequency, weighted by what each adds and taken over inverse squares, is 127 cm⁻¹. That leaves out those under 45 cm⁻¹, which together add only 0.09.", "The lowest optical vibration's kinetic energy is 63% La, 26% S and 11% Bi, and the highest one's 91% S.", "The structure's symmetry forbids piezoelectricity.", "The remaining notes are on the crystal's structure and ground state.", "Spin–orbit coupling narrows the gap in r²SCAN+rVV10 little, if at all. In our tests on such compounds of Pb, Bi or Po, that gap was typically 20 to 30% narrower than HSE06's, which may itself be too wide."]}, "run_times": {"this_property": ["r²SCAN+rVV10 finite-difference Γ-point phonons with their ground state (60 atoms, 16 k-points): 21 min on 16 vCPUs (AMD EPYC).", "r²SCAN DFPT permittivity and Born charges with their ground state (60 atoms, 16 k-points, further k-points of its own for the field's response): 2.7 min on 16 vCPUs (AMD EPYC).", "Together these used 6.2 vCPU-hours."]}}